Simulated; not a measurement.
{"step": "SiH4* → SiH3* + H*", "covered_by": "Si*, 9 in the cell, or 7.2 a nm²", "face": "tetragonal WSi₂(112)", "about": "Part of a network of reactions for the thermal atomic layer deposition of WSi2 on itself. The slab was cut from the crystal at rev-vdW-DF2's lattice (a = 3.226, c = 7.858 Å), and is 8.4 Å thick, with its lowest 57% of atoms held and Si outermost. In rev-vdW-DF2 it had the lowest surface energy of 19 endings of 9 low-index faces that aren't polar, each in its smallest cell, at chemical potentials midway between those of the film's equilibria with its two neighbouring solids. In rev-vdW-DF2's tests of this slab with Cl, CO and an adatom, a finer k-mesh than the energies' moved an energy of adsorption by up to 0.005 eV (0.3%), a wider cell (where the site was the same) by 0.04 eV (2.4%), and more held layers by 0.09 eV (5.5%), where the percentages are of those energies' mean size. Its outer atoms shift off their symmetric places, in patterns that lie within 0.02 eV a cell of one another. The film is taken to be this form of the crystal, though it may grow in another, or be amorphous.", "method": "Plane-wave PAW DFT in our DFT code. rev-vdW-DF2 made the structures and vibrations, from starts that learned potentials proposed, and r²SCAN+rVV10, optB88-vdW and RPBE are single points on those structures. optB88-vdW is close kin to rev-vdW-DF2, so their agreement shows little. RPBE has no dispersion, so it binds large fragments too weakly, to the slab and to each other. A star marks what is adsorbed. Energies are electronic, with no zero-point energy unless they say so. PET-MAD ran with D3 dispersion. The slab is W24Si60, with its lowest 48 atoms held, in a cell of 1.24 nm² by 27.5 Å, with a dipole correction. Its k-mesh is 2×2 shifted for structures and 3×3 for energies, which are extrapolated from a Gaussian smearing of 0.2 eV. Each energy had a search for lower electronic states. rev-vdW-DF2's also tested for a magnet, and the other methods have spin only where it found one. In a bond or a structure the slab's atoms are marked (s) and the layer's (l), and z is from the slab's highest atom under the layer alone. Atoms count as bonded within 1.22 times the sum of their covalent radii plus 0.1 Å, and hollows of different stacking aren't told apart. Wavenumbers are with the slab held still, so by the reduced mass the stretch of a bond to one of its atoms is too low, by up to about half where that atom is much the lighter. The layer is held still too, so the stretch of a heavy atom's bond to one of its light atoms can be several times too low. The layer serves as the surface. Its atoms stay near their places in the lowest arrangement found in which all touch the slab, and none of the slab's moves by over about 1.8 Å. Each energy is taken against that layer alone. Whatever the equation names is added to the whole layer. Whether such a layer would form, or last at a process's temperature, isn't tested here. Each reactant and product is at its lowest found, in a cell of its own with the whole layer. But SiH4* was sought by landing the free molecule, so a lower form may lie behind a barrier. A path may pass through such a form, and the values still count from the given one.", "the_layer_alone_in_rev-vdW-DF2": {"copies_by_their_bonds": {"Si to 2 Si and 1 W": 3, "Si to 5 Si and 1 W": 2, "Si to 3 Si and 1 W": 1, "Si to 5 Si": 1, "Si to 4 Si and 1 W": 1, "Si to 4 Si and 2 W": 1}, "contacts_of_bonding_length_between_copies": {"Si–Si": 4}, "it_rebuilds_the_face": "It moves atoms of the slab by up to about 1.4 Å."}, "search": "The learned potential PET-MAD began 18 scans and 40 guesses with the bonds half made, and refined the lowest. DFT tried 2 of its lowest paths, and a lower one may exist. Moves between sites are taken to be faster than the step.", "known_errors": ["Against 15 barriers of small molecules on Ru, Rh, Ir and NiAl, derived from measurements (three are those of functionals that match molecular beams, one of them RPBE), the mean absolute error was 0.41 eV (46% of the mean size) in rev-vdW-DF2, 0.50 (55%) in r²SCAN+rVV10, 0.35 (39%) in optB88-vdW and 0.16 (18%) in RPBE. On average rev-vdW-DF2 put the 7 from the gas 0.56 eV (77%) too low, the 5 splittings on the surface 0.29 eV (31%) too low and the 3 recombinations 0.28 eV (22%) too high. In rev-vdW-DF2, 29 differences between them of over 0.2 eV (0.87 on average) were 58% off, and 86% had the right sign. So rev-vdW-DF2 missed our pass mark (0.2 eV and 25%, with differences under 50% off and 85% right in sign). RPBE met it. Trends between faces are barely tested. No measured case had a halogen, a precursor or a large ligand, or was on Mo or a silicide.", "That check is of clean faces. Among spectators only two values were checked, water's binding among O on Ru and CO's barrier to burning among O on Rh (with 0.44 of a layer, against the measured 0.5), and the mean absolute error was 0.18 eV (20% of the mean size) in rev-vdW-DF2, 0.33 (37%) in r²SCAN+rVV10, 0.18 (21%) in optB88-vdW and 0.27 (30%) in RPBE. These are too few for a pass.", "A lower arrangement may exist. A fragment that is no step's reactant has seldom had such a start.", "Of 161 random states and tops on covered faces, a search twice as long from another seed found one lower by over 0.1 eV for 29 (18%), by 1.12 eV at most, and only a higher one for 25. It found one for 1 of the 2 that had none.", "In 14 random cases with no spin in the narrower cells, VASP's r²SCAN+rVV10 gave the saddles' heights over their two ends within 0.008 eV of this program's on average (1.0% of their mean size), and 0.04 eV at worst."], "outcome": "The top is a saddle that was converged on DFT's forces, with a negative curvature along its mode. DFT relaxations from its two sides gave the structures before and after it. Those could stop at 0.05 eV/Å, so either may be a shelf and no true minimum.", "top_above_the_reactants_eV": {"covered": {"rev-vdW-DF2": 0.72, "r²SCAN+rVV10": 0.67, "optB88-vdW": 0.78, "RPBE": 0.88, "range": "0.21 eV, 28% of their mean size (0.11 eV without RPBE)"}, "clean": {"rev-vdW-DF2": 0.45, "r²SCAN+rVV10": 0.38, "optB88-vdW": 0.55, "RPBE": 0.59}}, "top_above_the_free_molecule_eV": {"covered": {"rev-vdW-DF2": 0.43, "r²SCAN+rVV10": 0.39, "optB88-vdW": 0.44, "RPBE": 1.02, "range": "0.63 eV, 111% of their mean size (0.05 eV without RPBE)", "signs": "agree"}, "clean": {"rev-vdW-DF2": 0.22, "r²SCAN+rVV10": 0.15, "optB88-vdW": 0.27, "RPBE": 0.7}}, "top_above_the_products_eV": {"covered": {"rev-vdW-DF2": 1.53, "r²SCAN+rVV10": 1.8, "optB88-vdW": 1.51, "RPBE": 1.66, "range": "0.29 eV, 18% of their mean size (0.29 eV without RPBE)"}, "clean": {"rev-vdW-DF2": 1.62, "r²SCAN+rVV10": 1.74, "optB88-vdW": 1.7, "RPBE": 1.77}}, "reaction_energy_eV": {"covered": {"rev-vdW-DF2": -0.81, "r²SCAN+rVV10": -1.13, "optB88-vdW": -0.73, "RPBE": -0.78, "range": "0.40 eV, 46% of their mean size (0.40 eV without RPBE)", "signs": "agree"}, "clean": {"rev-vdW-DF2": -1.17, "r²SCAN+rVV10": -1.36, "optB88-vdW": -1.15, "RPBE": -1.18}}, "rise_of_the_top_from_the_clean_face_eV": {"rev-vdW-DF2": 0.2, "r²SCAN+rVV10": 0.25, "optB88-vdW": 0.17, "RPBE": 0.33, "range": "0.16 eV, 67% of their mean size (0.08 eV without RPBE)", "signs": "agree"}, "rates": {"about": "By transition-state theory, at kT/h over the highest in free energy of the top and the two sides, with no tunnelling, diffusion or count of equivalent paths. Where two fragments meet, a constant is per site, and is to be multiplied by both coverages. The adsorbate's atoms vibrate harmonically on a rigid slab, with imaginary modes and those under 50 cm⁻¹ raised to that, which understates the entropy of what is loosely bound. They leave out the layer's own vibrations and the entropy of its arrangements.", "°C": [200, 300, 400], "forward": {"rev-vdW-DF2_zero_point_change_to_the_top_eV": -0.04, "rev-vdW-DF2_prefactor_over_the_top_at_300_°C_per_s": "8.9e+10", "log10_rate_constant_per_s": {"rev-vdW-DF2": [3.8, 5.0, 5.9], "r²SCAN+rVV10": [4.3, 5.4, 6.2], "optB88-vdW": [3.1, 4.4, 5.4], "RPBE": [2.0, 3.6, 4.6], "range": [2.3, 1.8, 1.6], "range_without_RPBE": [1.2, 1.0, 0.8]}}, "backward": {"rev-vdW-DF2_zero_point_change_to_the_top_eV": -0.04, "rev-vdW-DF2_prefactor_over_the_top_at_300_°C_per_s": "1.9e+12", "log10_rate_constant_per_s": {"rev-vdW-DF2": [-3.6, -0.8, 1.2], "r²SCAN+rVV10": [-6.4, -3.2, -0.9], "optB88-vdW": [-3.4, -0.7, 1.3], "RPBE": [-5.0, -2.0, 0.1], "range": [3.0, 2.5, 2.2], "range_without_RPBE": [3.0, 2.5, 2.2]}}, "from_the_gas": {"about": "Of an ideal gas that is trapped at every collision, and then either leaves or takes this step, on 15 sites a nm².", "collisions_per_site_and_s_at_10_Pa": [14000.0, 13000.0, 12000.0], "log10_chance_per_collision": {"rev-vdW-DF2": [-7.4, -6.6, -5.9], "r²SCAN+rVV10": [-7.1, -6.3, -5.7], "optB88-vdW": [-7.6, -6.7, -6.0], "RPBE": [-13.8, -11.8, -10.4], "range": [6.7, 5.5, 4.7], "range_without_RPBE": [0.5, 0.4, 0.3]}}}, "in_rev-vdW-DF2": {"apart": {"SiH4*": "no bond to the slab", "H*": "H to 1 Si", "SiH3*": "Si to 1 Si"}, "along_the_path": {"before": {"eV_against_the_top_on_the_structures_mesh": -0.71, "parting_Si1–H4_Å": 1.49, "bonded": "no bond to the slab"}, "top": {"eV_against_the_top_on_the_structures_mesh": 0.0, "parting_Si1–H4_Å": 1.74, "bonded": "Si to 1 Si; H to 1 Si"}, "after": {"eV_against_the_top_on_the_structures_mesh": -0.56, "parting_Si1–H4_Å": 2.73, "bonded": "Si to 1 Si; H to 1 Si"}}, "at_the_top": {"bonds_to_the_slab_Å": {"Si1–Si(l)": [2.57], "H4–Si(s)": [1.65]}, "own_bonds_Å": {"Si1–H2": 1.51, "Si1–H3": 1.51, "Si1–H4": 1.74, "Si1–H5": 1.49}, "bader_charge_e": -0.28, "bader_charges_e": {"Si1": 2.24, "H2": -0.64, "H3": -0.63, "H4": -0.62, "H5": -0.64}, "work_function_eV": {"the_layer_alone": 4.67, "with_it": 4.62}, "wavenumbers_cm-1": "182i 81 161 215 398 453 617 736 827 875 958 1474 2021 2061 2164", "structure_Å": "Si1 0.00 0.00 1.89; H2 1.02 0.91 2.53; H3 0.73 -1.32 1.83; H4 -0.36 1.43 0.97; H5 -1.20 -0.09 2.77; Si(l) -0.95 -0.91 -0.32; Si(s) -0.84 2.67 0.01"}}, "notes": ["SiH4* is taken as it lands from the gas, with no full bond from its Si to the slab. A form with one may be much lower, and may be the one in which it lands on another face.", "In RPBE the reactant lies above the free molecule at this structure, so barriers and rates from that state mean little there."], "doubts": ["Some of these results are doubtful; see the notes after them."], "notes_on_the_results": {"doubts": ["H* moves an atom of the slab or the layer by 0.81 Å, so it doesn't simply lie on the face as that was cut.", "In rev-vdW-DF2 1 of 5 starts of H* didn't stay as they were. The lowest of those moved an atom of the surface by 1.6 Å, 0.01 eV below the given state, which may be short-lived.", "SiH3* moves an atom of the slab or the layer by 0.81 Å, so it doesn't simply lie on the face as that was cut.", "In rev-vdW-DF2 2 of 3 starts of SiH3* on the clean face didn't stay as they were. The lowest of those became SiH2* + H*, 0.44 eV below the given state, which may be short-lived."]}, "run_times": ["a search for a fragment's layers with the learned potential PET-MAD (113 atoms): 3,032 s on 16 vCPUs (AMD EPYC).", "anneals by molecular dynamics, and relaxations with a learned potential, and not DFT (93 atoms): 96 s on one shared H100.", "relaxations with a learned potential, and not DFT (93 atoms): 1 s on one shared H100.", "rev-vdW-DF2 relaxation of a slab in our DFT code, 5 runs (93 atoms): 95 to 122 s each on 16 vCPUs (AMD EPYC).", "rev-vdW-DF2 single point on a slab in our DFT code, with a search for lower electronic states, 4 runs (93 to 98 atoms): 19 to 702 s each on 16 vCPUs (AMD EPYC, Intel Xeon).", "a search for a fragment's poses with the learned potential PET-MAD (98 atoms): 236 s on 16 vCPUs (Intel Xeon).", "a search for a step's saddles with the learned potential PET-MAD (98 atoms): 1,138 s on 16 vCPUs (AMD EPYC).", "rev-vdW-DF2 search for a saddle and its ends in our DFT code, with the learned potential PET-MAD choosing the steps (98 atoms): 830 s on 16 vCPUs (AMD EPYC).", "r²SCAN+rVV10 single point on a slab in our DFT code, with a search for lower electronic states, 2 runs (93 to 98 atoms): 115 to 230 s each on 16 vCPUs (AMD EPYC, Intel Xeon).", "optB88-vdW single point on a slab in our DFT code, with a search for lower electronic states, 2 runs (93 to 98 atoms): 43 to 50 s each on 16 vCPUs (AMD EPYC, Intel Xeon).", "RPBE single point on a slab in our DFT code, with a search for lower electronic states, 2 runs (93 to 98 atoms): 27 to 29 s each on 16 vCPUs (AMD EPYC).", "rev-vdW-DF2 force constants of an adsorbate by finite differences in our DFT code (98 atoms): 354 s on 16 vCPUs (AMD EPYC)."]}